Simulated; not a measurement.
{"series": "Wet etching by HOCl, as an oxidant, with 3 further water molecules: Si–H, with H or SiH₃ on the centre", "what_changes": "the number of SiH₃ groups on the centre", "about": "These values are gathered from the members' own records, and the series may have further members that aren't given here. A pair of members is compared in the methods that have both. The methods disagree on it if two put it in opposite orders, each by more than any stated margin, and it's otherwise too close to tell if one is within that margin. Signs are counted likewise. A percentage is null where the mean size is within the margin. Agreement between methods doesn't show that they're right.", "quantities": [{"quantity": "the free-energy barrier at 25 °C, in kJ/mol, as the largest rise from the separate reactants, their complex or an intermediate", "methods_and_checks": ["Each cluster is a free molecule, whose name gives the bond that breaks after a dash, or as atoms 1 and 2 of its SMILES, and one step's rate isn't a film's etch rate. The functionals' values are def2-TZVPD single points by PySCF 2.15.1, in SMD water unless another continuum is named, on B3LYP-D4's structures, which a learned potential proposed, and with B3LYP-D4's vibrations. Any CCSD(T) is Psi4 1.11's DLPNO, with MP2's correction to the basis limit and ωB97M-V's solvation. The separate reactants are the cluster alone, and the etchant with its waters, each at 1 mol/L but for water, which is pure. Every method's barrier is along the path whose top is the lowest found by ωB97M-V, though it may start from a minimum beside that path, and every method's highest free energy is on that same path, which needn't be the lowest by the other methods. These calculations missed their check against measurements. ωB97M-V's barriers are 13 kJ/mol (17%) off on average for molecules in water, and order 49 of 53 clearly different pairs rightly, but its differences are about as far off as the measured ones are large. Against films' etch rates it's 27 kJ/mol (30%) off for Si, Ge and their compounds, and 44 (54%) too low for metals' oxides. It orders only 24 of 35 clear pairs of films rightly, and wrongly makes nitride faster than silica in dilute HF, and Ge slower than Si in H₂O₂.", "The products' complex is the lowest oxidised form that was found, which may lie further steps beyond the last saddle.", "The search sought only the transfer of the oxidant's O, and not of its Cl, which may be much faster."], "members": [{"member": "SiH(SiH₃)₂–H", "note": "Oxidation in one step.", "ωB97M-V": 140.8, "PBE0-D3(BJ)": 110.8, "r²SCAN-D4": 81.0, "LC-ωPBE-D3(BJ)": 161.8, "CCSD(T)": 136.2, "ωB97M-V in C-PCM": 152.7}, {"member": "Si(SiH₃)₃–H", "note": "Oxidation in one step. Its record lists a doubt.", "ωB97M-V": 142.3, "PBE0-D3(BJ)": 113.5, "r²SCAN-D4": 84.2, "LC-ωPBE-D3(BJ)": 163.5, "CCSD(T)": 137.8, "ωB97M-V in C-PCM": 154.9}], "agreement": {"margin": 4.0, "all methods": {"on_each_member's_sign": {"agree": 2, "disagree": 0}, "on_each_pair's_order": {"agree": 0, "disagree": 0, "too_close_to_tell": 1}}, "PBE0-D3(BJ) against ωB97M-V": {"on_each_member's_sign": {"agree": 2, "disagree": 0}, "on_each_pair's_order": {"agree": 0, "disagree": 0, "too_close_to_tell": 1}, "mean_difference": -29.4, "mean_absolute_difference_as_percent_of_the_mean_size": 20.8, "mean_absolute_difference_in_changes_between_members_as_percent_of_their_mean_size": null}, "r²SCAN-D4 against ωB97M-V": {"on_each_member's_sign": {"agree": 2, "disagree": 0}, "on_each_pair's_order": {"agree": 0, "disagree": 0, "too_close_to_tell": 1}, "mean_difference": -59.0, "mean_absolute_difference_as_percent_of_the_mean_size": 41.6, "mean_absolute_difference_in_changes_between_members_as_percent_of_their_mean_size": null}, "LC-ωPBE-D3(BJ) against ωB97M-V": {"on_each_member's_sign": {"agree": 2, "disagree": 0}, "on_each_pair's_order": {"agree": 0, "disagree": 0, "too_close_to_tell": 1}, "mean_difference": 21.1, "mean_absolute_difference_as_percent_of_the_mean_size": 14.9, "mean_absolute_difference_in_changes_between_members_as_percent_of_their_mean_size": null}, "CCSD(T) against ωB97M-V": {"on_each_member's_sign": {"agree": 2, "disagree": 0}, "on_each_pair's_order": {"agree": 0, "disagree": 0, "too_close_to_tell": 1}, "mean_difference": -4.55, "mean_absolute_difference_as_percent_of_the_mean_size": 3.2, "mean_absolute_difference_in_changes_between_members_as_percent_of_their_mean_size": null}, "ωB97M-V in C-PCM against ωB97M-V": {"on_each_member's_sign": {"agree": 2, "disagree": 0}, "on_each_pair's_order": {"agree": 0, "disagree": 0, "too_close_to_tell": 1}, "mean_difference": 12.2, "mean_absolute_difference_as_percent_of_the_mean_size": 8.7, "mean_absolute_difference_in_changes_between_members_as_percent_of_their_mean_size": null}}}, {"quantity": "the path's highest free energy above the separate reactants at 25 °C, in kJ/mol", "methods_and_checks": ["Each cluster is a free molecule, whose name gives the bond that breaks after a dash, or as atoms 1 and 2 of its SMILES, and one step's rate isn't a film's etch rate. The functionals' values are def2-TZVPD single points by PySCF 2.15.1, in SMD water unless another continuum is named, on B3LYP-D4's structures, which a learned potential proposed, and with B3LYP-D4's vibrations. Any CCSD(T) is Psi4 1.11's DLPNO, with MP2's correction to the basis limit and ωB97M-V's solvation. The separate reactants are the cluster alone, and the etchant with its waters, each at 1 mol/L but for water, which is pure. Every method's barrier is along the path whose top is the lowest found by ωB97M-V, though it may start from a minimum beside that path, and every method's highest free energy is on that same path, which needn't be the lowest by the other methods. These calculations missed their check against measurements. ωB97M-V's barriers are 13 kJ/mol (17%) off on average for molecules in water, and order 49 of 53 clearly different pairs rightly, but its differences are about as far off as the measured ones are large. Against films' etch rates it's 27 kJ/mol (30%) off for Si, Ge and their compounds, and 44 (54%) too low for metals' oxides. It orders only 24 of 35 clear pairs of films rightly, and wrongly makes nitride faster than silica in dilute HF, and Ge slower than Si in H₂O₂.", "The products' complex is the lowest oxidised form that was found, which may lie further steps beyond the last saddle.", "The search sought only the transfer of the oxidant's O, and not of its Cl, which may be much faster."], "members": [{"member": "SiH(SiH₃)₂–H", "ωB97M-V": 140.8, "PBE0-D3(BJ)": 110.8, "r²SCAN-D4": 81.0, "LC-ωPBE-D3(BJ)": 161.8, "CCSD(T)": 136.2, "ωB97M-V in C-PCM": 152.7}, {"member": "Si(SiH₃)₃–H", "ωB97M-V": 142.3, "PBE0-D3(BJ)": 113.5, "r²SCAN-D4": 84.2, "LC-ωPBE-D3(BJ)": 163.5, "CCSD(T)": 137.8, "ωB97M-V in C-PCM": 154.9}], "agreement": {"margin": 4.0, "all methods": {"on_each_member's_sign": {"agree": 2, "disagree": 0}, "on_each_pair's_order": {"agree": 0, "disagree": 0, "too_close_to_tell": 1}}, "PBE0-D3(BJ) against ωB97M-V": {"on_each_member's_sign": {"agree": 2, "disagree": 0}, "on_each_pair's_order": {"agree": 0, "disagree": 0, "too_close_to_tell": 1}, "mean_difference": -29.4, "mean_absolute_difference_as_percent_of_the_mean_size": 20.8, "mean_absolute_difference_in_changes_between_members_as_percent_of_their_mean_size": null}, "r²SCAN-D4 against ωB97M-V": {"on_each_member's_sign": {"agree": 2, "disagree": 0}, "on_each_pair's_order": {"agree": 0, "disagree": 0, "too_close_to_tell": 1}, "mean_difference": -59.0, "mean_absolute_difference_as_percent_of_the_mean_size": 41.6, "mean_absolute_difference_in_changes_between_members_as_percent_of_their_mean_size": null}, "LC-ωPBE-D3(BJ) against ωB97M-V": {"on_each_member's_sign": {"agree": 2, "disagree": 0}, "on_each_pair's_order": {"agree": 0, "disagree": 0, "too_close_to_tell": 1}, "mean_difference": 21.1, "mean_absolute_difference_as_percent_of_the_mean_size": 14.9, "mean_absolute_difference_in_changes_between_members_as_percent_of_their_mean_size": null}, "CCSD(T) against ωB97M-V": {"on_each_member's_sign": {"agree": 2, "disagree": 0}, "on_each_pair's_order": {"agree": 0, "disagree": 0, "too_close_to_tell": 1}, "mean_difference": -4.55, "mean_absolute_difference_as_percent_of_the_mean_size": 3.2, "mean_absolute_difference_in_changes_between_members_as_percent_of_their_mean_size": null}, "ωB97M-V in C-PCM against ωB97M-V": {"on_each_member's_sign": {"agree": 2, "disagree": 0}, "on_each_pair's_order": {"agree": 0, "disagree": 0, "too_close_to_tell": 1}, "mean_difference": 12.2, "mean_absolute_difference_as_percent_of_the_mean_size": 8.7, "mean_absolute_difference_in_changes_between_members_as_percent_of_their_mean_size": null}}}, {"quantity": "the free energy of the whole reaction with the neutral reagent, between separate molecules with no explicit water at 25 °C, in kJ/mol", "methods_and_checks": ["Each cluster is a free molecule, whose name gives the bond that breaks after a dash, or as atoms 1 and 2 of its SMILES, and one step's rate isn't a film's etch rate. The functionals' values are def2-TZVPD single points by PySCF 2.15.1, in SMD water unless another continuum is named, on B3LYP-D4's structures, which a learned potential proposed, and with B3LYP-D4's vibrations. Any CCSD(T) is Psi4 1.11's DLPNO, with MP2's correction to the basis limit and ωB97M-V's solvation. The separate reactants are the cluster alone, and the etchant with its waters, each at 1 mol/L but for water, which is pure.", "Against eight measured equilibria, ωB97M-V's net reactions are 28 kJ/mol (109%) too favourable for the four in which HF replaces a borate's OH, and 6 (47%) off on average for the rest."], "members": [{"member": "SiH(SiH₃)₂–H", "ωB97M-V": -314.0, "PBE0-D3(BJ)": -309.5, "r²SCAN-D4": -313.4, "LC-ωPBE-D3(BJ)": -318.6, "CCSD(T)": -319.0, "ωB97M-V in C-PCM": -314.2}, {"member": "Si(SiH₃)₃–H", "ωB97M-V": -306.9, "PBE0-D3(BJ)": -302.2, "r²SCAN-D4": -306.1, "LC-ωPBE-D3(BJ)": -311.6, "CCSD(T)": -311.2, "ωB97M-V in C-PCM": -307.2}], "agreement": {"margin": 4.0, "all methods": {"on_each_member's_sign": {"agree": 2, "disagree": 0}, "on_each_pair's_order": {"agree": 1, "disagree": 0}}, "PBE0-D3(BJ) against ωB97M-V": {"on_each_member's_sign": {"agree": 2, "disagree": 0}, "on_each_pair's_order": {"agree": 1, "disagree": 0}, "mean_difference": 4.6, "mean_absolute_difference_as_percent_of_the_mean_size": 1.5, "mean_absolute_difference_in_changes_between_members_as_percent_of_their_mean_size": 2.8}, "r²SCAN-D4 against ωB97M-V": {"on_each_member's_sign": {"agree": 2, "disagree": 0}, "on_each_pair's_order": {"agree": 1, "disagree": 0}, "mean_difference": 0.7, "mean_absolute_difference_as_percent_of_the_mean_size": 0.2, "mean_absolute_difference_in_changes_between_members_as_percent_of_their_mean_size": 2.8}, "LC-ωPBE-D3(BJ) against ωB97M-V": {"on_each_member's_sign": {"agree": 2, "disagree": 0}, "on_each_pair's_order": {"agree": 1, "disagree": 0}, "mean_difference": -4.65, "mean_absolute_difference_as_percent_of_the_mean_size": 1.5, "mean_absolute_difference_in_changes_between_members_as_percent_of_their_mean_size": 1.4}, "CCSD(T) against ωB97M-V": {"on_each_member's_sign": {"agree": 2, "disagree": 0}, "on_each_pair's_order": {"agree": 1, "disagree": 0}, "mean_difference": -4.65, "mean_absolute_difference_as_percent_of_the_mean_size": 1.5, "mean_absolute_difference_in_changes_between_members_as_percent_of_their_mean_size": 9.9}, "ωB97M-V in C-PCM against ωB97M-V": {"on_each_member's_sign": {"agree": 2, "disagree": 0}, "on_each_pair's_order": {"agree": 1, "disagree": 0}, "mean_difference": -0.25, "mean_absolute_difference_as_percent_of_the_mean_size": 0.1, "mean_absolute_difference_in_changes_between_members_as_percent_of_their_mean_size": 1.4}}}]}